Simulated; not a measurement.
{"material": "Cs2Cu5Se4", "space_group": "Cmcm (63)", "method": "Plane-wave PAW DFT in our DFT code, on a perfect, fully ordered crystal, which may really be disordered, or stable only at another pressure or temperature. The main method, r²SCAN, relaxed it at 0 K within its space group, and searched its primitive cell for a lower electronic or magnetic state. Its Fermi surface is in r²SCAN, PBEsol, LAK (the meta-GGA of Lebeda, Aschebrock and Kümmel), HSE06 and r²SCAN with spin–orbit coupling, all from that structure and any moments, with no further search. Spin–orbit coupling is left out unless it's named. The interpolated bands were cut into sheets at a row of energies, for a thermal mean at 295 K, and Chambers's formula was summed over the electrons' semiclassical orbits on them, without magnetic breakdown. Except in any section on phonons, the scattering isn't calculated. Every state is assumed to have either the same mean free path λ or the same relaxation time, whose size then cancels from the weak-field Hall coefficient. In r²SCAN with spin–orbit coupling the sheets are the program's coarser ones, since the run with the usual ones failed. The Hall tensors for assumed scattering in r²SCAN, PBEsol, LAK, HSE06 and r²SCAN with spin–orbit coupling, at 295 and 0 K, and any bands' parts of them, come instead from further runs, in which our own code summed the weak-field limit of Chambers's formula over the sheets' triangles, with no orbits. Those sheets were cut at the usual accuracy.", "definitions": "The Hall tensor R is that of E = (R B) × J, and is negative for electrons. Its mean is a third of its trace. The Hall density is 1/|eR|, from that mean, and counts the carriers only for a single round pocket. ρλ is the resistivity times an equal path, and its mean is that of the mean conductivity. The Hall mobility is the size of the mean R over the mean resistivity, so in an anisotropic metal it mixes directions. It's left out where the anisotropy is extreme, or puts it above the mobility for every choice of axes. The ballistic conductance is per area of the named plane. x lies along a, y in the plane of a and b, and z at right angles to both.", "tests": "Our tests, as shares of a Hall tensor's largest component (or of 0.5e-10 m³/C, if that is more), for assumed scattering: in the main method, finer meshes and sheets moved about 4,000 metals' tensors at 0 K by a median 0.3%, about one in 100 by over 10%, and the worst by 56%. Our own sum over the triangles stands in for the orbits where the usual sheets failed, where ρλ differs over tenfold between directions, or where the tensors at 0 and 295 K lie very far apart. In PBEsol, VASP with BoltzTraP2 repeated 131 cells of up to 8 atoms within a median 2.5% for equal paths and 5% for equal times, though a tenth were over about 20% off, and the worst 73%. The finer settings moved the mean transverse magnetoresistance at 100 T nm by a median 0.3% of itself and up to 20%, where it's over 0.001%. HSE06's k-mesh is twice as coarse as the others', and neither it nor the phonons' meshes were tested.", "lab_check": "Our Hall coefficients missed their lab check, which was fixed beforehand for equal paths. In 15 nonmagnetic compounds at room temperature, two of them silicides and none an aluminide, the main method's differed from the measured ones by a median 59%, with one sign wrong, and 5 of 14 elements' signs were wrong too. For equal times the compounds' differed by 57%, with no sign wrong. With the phonons' own scattering they differed by 39%, with no sign wrong, in the 14 that gave a value. Most of the measurements are of films or were read off figures, and three doubtful ones were left out. Other studies of three of our worst misses, which we looked for only afterwards, differ from those used by up to tenfold and lie nearer to ours, so these figures may overstate our errors up to twofold.", "doubts": ["Some of these results are doubtful; see the notes after them."], "with_the_phonons'_scattering": "Its phonons weren't calculated, so its stability is unchecked too.", "Hall_coefficient_at_295_K_for_assumed_scattering_1e-10_m3_C": {"r²SCAN": {"equal_mean_free_paths": {"field along a": 109.0, "field along b": 13.3, "field along c": 9.06, "mean": 43.7}, "equal_relaxation_times": {"field along a": 43.5, "field along b": 10.0, "field along c": -8.73, "mean": 14.9}}, "PBEsol": {"equal_mean_free_paths": {"field along a": 76.8, "field along b": 13.0, "field along c": 8.38, "mean": 32.7}, "equal_relaxation_times": {"field along a": 9.85, "field along b": 8.78, "field along c": -9.84, "mean": 2.93}}, "LAK": {"equal_mean_free_paths": {"field along a": 160.0, "field along b": 13.4, "field along c": 10.7, "mean": 61.2}, "equal_relaxation_times": {"field along a": 82.4, "field along b": 10.2, "field along c": -5.18, "mean": 29.2}}, "HSE06": {"equal_mean_free_paths": {"field along a": 934.0, "field along b": 12.9, "field along c": 13.0, "mean": 320.0}, "equal_relaxation_times": {"field along a": 311.0, "field along b": 7.19, "field along c": -9.31, "mean": 103.0}}, "r²SCAN with spin–orbit coupling": {"equal_mean_free_paths": {"field along a": 137.0, "field along b": 14.7, "field along c": 13.5, "mean": 55.2}, "equal_relaxation_times": {"field along a": 72.5, "field along b": 6.03, "field along c": -7.57, "mean": 23.7}}}, "its_mean_for_equal_paths": {"sign": "All 5 methods with a value have it positive, though they share that assumption.", "range_across_methods_1e-10_m3_C": 287.0, "as_percent_of_their_mean_size": 280.0}, "from_that_mean": {"r²SCAN": {"sign": "as of holes", "Hall_density_1e22_per_cm3": 0.143, "Hall_density_per_atom": 0.0335}, "PBEsol": {"sign": "as of holes", "Hall_density_1e22_per_cm3": 0.191, "Hall_density_per_atom": 0.0447}, "LAK": {"sign": "as of holes", "Hall_density_1e22_per_cm3": 0.102, "Hall_density_per_atom": 0.0239}, "HSE06": {"sign": "as of holes", "Hall_density_1e22_per_cm3": 0.0195, "Hall_density_per_atom": 0.00457}, "r²SCAN with spin–orbit coupling": {"sign": "as of holes", "Hall_density_1e22_per_cm3": 0.113, "Hall_density_per_atom": 0.0265}}, "by_band_in_r²SCAN_for_equal_paths": {"about": "The bands near the Fermi level, upwards in energy, but for those with next to no part. Two that a screw axis sticks together on a face of the zone count as one.", "bands": [{"percent_of_the_conductivity": 0.0, "part_of_the_mean_Hall_coefficient_1e-10_m3_C": 0.027}, {"percent_of_the_conductivity": 16.8, "part_of_the_mean_Hall_coefficient_1e-10_m3_C": 34.1}, {"percent_of_the_conductivity": 41.9, "part_of_the_mean_Hall_coefficient_1e-10_m3_C": 5.64}, {"percent_of_the_conductivity": 41.3, "part_of_the_mean_Hall_coefficient_1e-10_m3_C": 3.87}]}, "magnetoresistance": {"about": "The rise of the resistivity in a field, in % and to no finer than 0.001, for equal paths. It depends only on the field times the path. A mean is over fields and currents along x, y and z. These values have no lab check.", "transverse_mean": {"r²SCAN": {"100 T nm": 2.9, "1000 T nm": 69.0}, "PBEsol": {"100 T nm": 2.9, "1000 T nm": 75.0}, "LAK": {"100 T nm": 2.6, "1000 T nm": 61.0}, "HSE06": {"100 T nm": 1.8, "1000 T nm": 57.0}, "r²SCAN with spin–orbit coupling": {"100 T nm": 1.7, "1000 T nm": 62.0}}, "longitudinal_mean": {"r²SCAN": {"100 T nm": 1.3, "1000 T nm": 19.0}, "PBEsol": {"100 T nm": 1.3, "1000 T nm": 21.0}, "LAK": {"100 T nm": 1.2, "1000 T nm": 16.0}, "HSE06": {"100 T nm": 0.66, "1000 T nm": 5.1}, "r²SCAN with spin–orbit coupling": {"100 T nm": 0.59, "1000 T nm": 11.0}}, "in_r²SCAN_at_100_T_nm": {"field along x": {"current along x": 0.024, "current along y": 2.5, "current along z": 0.38}, "field along y": {"current along x": 0.25, "current along y": 3.1, "current along z": 6.4}, "field along z": {"current along x": 0.057, "current along y": 7.6, "current along z": 0.87}}}, "Fermi_surface": {"r²SCAN": {"rho_lambda_1e-16_ohm_m2": {"along a": 19.4, "along b": 620.0, "along c": 154.0, "mean": 50.2}, "mean_speed_1e5_m_s": 2.79, "ballistic_conductance_1e15_S_m2": {"(001)": 0.0602, "(100)": 0.27, "(010)": 0.0282, "(110)": 0.265, "(101)": 0.261, "(011)": 0.0537, "(111)": 0.256}}, "PBEsol": {"rho_lambda_1e-16_ohm_m2": {"along a": 19.3, "along b": 478.0, "along c": 146.0, "mean": 49.4}, "mean_speed_1e5_m_s": 2.77, "ballistic_conductance_1e15_S_m2": {"(001)": 0.0649, "(100)": 0.272, "(010)": 0.0342, "(110)": 0.267, "(101)": 0.263, "(011)": 0.0587, "(111)": 0.259}}, "LAK": {"rho_lambda_1e-16_ohm_m2": {"along a": 19.6, "along b": 667.0, "along c": 170.0, "mean": 51.3}, "mean_speed_1e5_m_s": 2.83, "ballistic_conductance_1e15_S_m2": {"(001)": 0.0546, "(100)": 0.265, "(010)": 0.0254, "(110)": 0.26, "(101)": 0.257, "(011)": 0.0487, "(111)": 0.252}}, "HSE06": {"rho_lambda_1e-16_ohm_m2": {"along a": 20.7, "along b": 1450.0, "along c": 424.0, "mean": 58.4}, "mean_speed_1e5_m_s": 5.1, "ballistic_conductance_1e15_S_m2": {"(001)": 0.0304, "(100)": 0.245, "(010)": 0.0124, "(110)": 0.241, "(101)": 0.236, "(011)": 0.0267, "(111)": 0.232}}, "r²SCAN with spin–orbit coupling": {"rho_lambda_1e-16_ohm_m2": {"along a": 19.3, "along b": 729.0, "along c": 184.0, "mean": 51.3}, "mean_speed_1e5_m_s": 2.65, "ballistic_conductance_1e15_S_m2": {"(001)": 0.0541, "(100)": 0.269, "(010)": 0.0257, "(110)": 0.263, "(101)": 0.259, "(011)": 0.0486, "(111)": 0.254}}}, "at_0_K": {"Hall_coefficient_1e-10_m3_C": {"r²SCAN": {"equal_mean_free_paths": {"field along a": 46.3, "field along b": 14.4, "field along c": 7.39, "mean": 22.7}, "equal_relaxation_times": {"field along a": 37.5, "field along b": 9.54, "field along c": -6.19, "mean": 13.6}}, "PBEsol": {"equal_mean_free_paths": {"field along a": 35.2, "field along b": 14.0, "field along c": 6.05, "mean": 18.4}, "equal_relaxation_times": {"field along a": -1.12, "field along b": 8.46, "field along c": -8.9, "mean": -0.517}}, "LAK": {"equal_mean_free_paths": {"field along a": 153.0, "field along b": 13.7, "field along c": 12.4, "mean": 59.7}, "equal_relaxation_times": {"field along a": 82.3, "field along b": 10.6, "field along c": -4.97, "mean": 29.3}}, "HSE06": {"equal_mean_free_paths": {"field along a": 1400.0, "field along b": 14.7, "field along c": 14.9, "mean": 477.0}, "equal_relaxation_times": {"field along a": 479.0, "field along b": 5.88, "field along c": -11.7, "mean": 158.0}}, "r²SCAN with spin–orbit coupling": {"equal_mean_free_paths": {"field along a": 144.0, "field along b": 15.3, "field along c": 15.7, "mean": 58.4}, "equal_relaxation_times": {"field along a": 74.0, "field along b": 5.49, "field along c": -4.77, "mean": 24.9}}}, "largest_change_of_a_component_with_finer_meshes_and_sheets_in_r²SCAN": {"equal_mean_free_paths": {"1e-10_m3_C": 2.3, "percent_of_the_largest_component": 4.9}, "equal_relaxation_times": {"1e-10_m3_C": 0.2, "percent_of_the_largest_component": 0.5}}}, "copper_calculated_likewise": {"Hall_coefficient_at_295_K_1e-10_m3_C": {"with_the_phonons'_scattering": {"r²SCAN": -0.399, "PBEsol": -0.389, "RPBE": -0.477}, "equal_mean_free_paths": {"r²SCAN": -0.357, "PBEsol": -0.358, "LAK": -0.35, "HSE06": -0.375}, "equal_relaxation_times": {"r²SCAN": -0.452, "PBEsol": -0.453, "LAK": -0.444, "HSE06": -0.472}}, "transverse_magnetoresistance_at_100_T_nm_percent": {"r²SCAN": 0.027, "PBEsol": 0.027, "LAK": 0.027, "HSE06": 0.028}}, "structure_in_r²SCAN": {"conventional_cell": {"lengths_A": [3.9832, 19.5886, 13.2018], "angles_deg": [90.0, 90.0, 90.0]}, "primitive_vectors_A": [[1.9916, -9.7943, 0.0], [1.9916, 9.7943, 0.0], [0.0, 0.0, 13.2018]], "fractional_sites": [["Cs", 0.0, 0.0, 0.0], ["Cs", 0.0, 0.0, 0.5], ["Cs", 0.8603, 0.1397, 0.25], ["Cs", 0.1397, 0.8603, 0.75], ["Cu", 0.0871, 0.9129, 0.25], ["Cu", 0.9129, 0.0871, 0.75], ["Cu", 0.784, 0.216, 0.5408], ["Cu", 0.216, 0.784, 0.0408], ["Cu", 0.784, 0.216, 0.9592], ["Cu", 0.216, 0.784, 0.4592], ["Cu", 0.6506, 0.3494, 0.1587], ["Cu", 0.3494, 0.6506, 0.6587], ["Cu", 0.6506, 0.3494, 0.3413], ["Cu", 0.3494, 0.6506, 0.8413], ["Se", 0.5226, 0.4774, 0.25], ["Se", 0.4774, 0.5226, 0.75], ["Se", 0.2087, 0.7913, 0.25], ["Se", 0.7913, 0.2087, 0.75], ["Se", 0.658, 0.342, 0.5196], ["Se", 0.342, 0.658, 0.0196], ["Se", 0.658, 0.342, 0.9804], ["Se", 0.342, 0.658, 0.4804]]}, "notes_on_the_results": {"doubts": ["In HSE06 the program warned of a possible lower state, with a gap or unpaired spins, though true metals can get that warning too. None was searched for.", "For a field along at least one axis, the Hall coefficient's sign depends on the scattering.", "In r²SCAN its ρλ differs 32-fold between directions, so a polycrystal's Hall coefficient can lie far from this mean.", "In r²SCAN, PBEsol, LAK, HSE06 and r²SCAN with spin–orbit coupling it conducts so poorly in some direction that the Hall components with the current or the Hall voltage along it, and so their mean, may be numerically unsure."]}, "run_times": ["r²SCAN relaxation of the crystal, with a search for lower electronic states, in our DFT code (22 atoms): 1,411 s on 32 vCPUs (Intel Xeon).", "r²SCAN Fermi sheets at 295 K, with their orbits in a magnetic field, in our DFT code (22 atoms): 280 s on 16 vCPUs (AMD EPYC).", "r²SCAN Fermi sheets at 0 K, with their orbits in a magnetic field, in our DFT code, 2 runs (22 atoms): 292 to 471 s each on 16 vCPUs (AMD EPYC 9755, Intel Xeon).", "PBEsol Fermi sheets at 295 K, with their orbits in a magnetic field, in our DFT code (22 atoms): 672 s on 16 vCPUs (Intel Xeon).", "PBEsol Fermi sheets at 0 K, with their orbits in a magnetic field, in our DFT code (22 atoms): 186 s on 16 vCPUs (AMD EPYC 9755).", "LAK Fermi sheets at 295 K, with their orbits in a magnetic field, in our DFT code (22 atoms): 641 s on 16 vCPUs (Intel Xeon).", "LAK Fermi sheets at 0 K, with their orbits in a magnetic field, in our DFT code (22 atoms): 360 s on 16 vCPUs (AMD EPYC 9755).", "HSE06 Fermi sheets at 295 K, with their orbits in a magnetic field, in our DFT code (22 atoms): 497 s on 16 vCPUs (AMD EPYC).", "HSE06 Fermi sheets at 0 K, with their orbits in a magnetic field, in our DFT code (22 atoms): 499 s on 16 vCPUs (AMD EPYC).", "r²SCAN with spin–orbit coupling Fermi sheets at 295 K, with their orbits in a magnetic field, in our DFT code, in which at least one calculation stopped for want of memory, 2 runs: 293 to 332 s each on 16 vCPUs (Intel Xeon).", "r²SCAN with spin–orbit coupling Fermi sheets at 295 K, with their orbits in a magnetic field, in our DFT code (22 atoms): 469 s on 32 vCPUs (Intel Xeon).", "r²SCAN with spin–orbit coupling Fermi sheets at 0 K, with their orbits in a magnetic field, in our DFT code, in which at least one calculation stopped for want of memory: 480 s on 16 vCPUs (Intel Xeon).", "r²SCAN with spin–orbit coupling Fermi sheets at 0 K, with their orbits in a magnetic field, in our DFT code (22 atoms): 418 s on 32 vCPUs (Intel Xeon).", "r²SCAN Fermi sheets at 295 K, for the sum over their triangles, in our DFT code (22 atoms): 955 s on 16 vCPUs (Intel Xeon).", "PBEsol Fermi sheets at 295 K, for the sum over their triangles, in our DFT code (22 atoms): 1,025 s on 16 vCPUs (Intel Xeon).", "LAK Fermi sheets at 295 K, for the sum over their triangles, in our DFT code (22 atoms): 1,136 s on 16 vCPUs (Intel Xeon).", "HSE06 Fermi sheets at 295 K, for the sum over their triangles, in our DFT code (22 atoms): 1,627 s on 16 vCPUs (AMD EPYC).", "r²SCAN with spin–orbit coupling Fermi sheets at 295 K, for the sum over their triangles, in our DFT code, in which at least one calculation stopped for want of memory: 509 s on 16 vCPUs (Intel Xeon).", "r²SCAN with spin–orbit coupling Fermi sheets at 295 K, for the sum over their triangles, in our DFT code, in which at least one calculation stopped for want of memory (22 atoms): 626 s on 32 vCPUs (Intel Xeon).", "r²SCAN with spin–orbit coupling Fermi sheets at 295 K, for the sum over their triangles, in our DFT code (22 atoms): 1,444 s on 32 vCPUs (AMD EPYC).", "r²SCAN Fermi sheets at 0 K, for the sum over their triangles, in our DFT code (22 atoms): 188 s on 16 vCPUs (AMD EPYC)."]}